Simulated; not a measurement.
{"formula": "SnTe3", "space_group": "P4/nmm", "property": "relaxed structure and formation energy", "method": {"name": "r²SCAN+rVV10", "program": "dft"}, "notes": ["A learned potential took the relaxation's first steps, and DFT finished it. No distortion of lower symmetry was looked for, except any that an order of spins or orbitals brings, so the crystal may be unstable against one.", "The values with spin–orbit coupling rest on a further run, with no atom moved. All the others leave it out.", "The hull is built from a list of measured and predicted phases of these elements, in the same method. Most of those were relaxed by a learned potential and then loosely by DFT, which in a few left the potential's cell as it was.", "The states at the Fermi level are averaged over about 0.1 eV.", "A label such as Te1 counts that element's sites, in the structure's order.", "The formation energy is relative to grey Sn and trigonal Te."], "values": {"formation_energy_eV_per_atom": -0.092, "energy_above_hull_meV_per_atom": 55, "cohesive_energy_eV_per_atom": 2.84, "band_gap_eV": 0.0, "states_at_fermi_level_per_eV_per_atom": 0.45, "unenhanced_sommerfeld_coefficient_mJ_per_K2_per_mol_of_atoms": 1.05, "density_g_per_cm3": 6.58, "volume_Å3_per_atom": 31.65, "magnetic_order": "none", "formation_energy_with_spin_orbit_eV_per_atom": -0.091, "band_gap_with_spin_orbit_eV": 0.0, "states_at_fermi_level_with_spin_orbit_per_eV_per_atom": 0.45, "dimensions_of_bonding": 3, "is_polar": false, "nearest_neighbours_Å": {"Sn–Te": 3.05, "Te–Te": 3.12}, "neighbours": {"Sn": "6 Te (1 at 3.05, 4 at 3.13 and 1 at 3.15 Å) [SnTe₆ octahedron, angles 86 to 94°]", "Te1": "5 Te (4 at 3.12 and 1 at 3.42 Å) and 1 Sn at 3.15 Å", "Te2": "6 Te (4 at 3.12, 1 at 3.39 and 1 at 3.42 Å)", "Te3": "5 Sn (1 at 3.05 and 4 at 3.13 Å) and 1 Te at 3.39 Å"}, "lowest_mixture_of_other_formulas": [{"formula": "Sn3Te4", "space_group": "R-3m", "share_of_atoms": 0.583, "formation_energy_eV_per_atom": -0.252, "structure_is_from": "Alexandria"}, {"formula": "Te", "share_of_atoms": 0.417}], "energy_above_that_mixture_meV_per_atom": 55}, "structure": {"origin_choice": 2, "cell": {"a": 4.414, "c": 12.999}, "sites": [["Sn", "2c", 0.25, 0.25, 0.1249], ["Te", "2c", 0.25, 0.25, 0.367], ["Te", "2c", 0.25, 0.25, 0.6301], ["Te", "2c", 0.25, 0.25, 0.8906]], "relaxed_in": "r²SCAN+rVV10", "before_relaxation": {"source": "a calculated one from the Alexandria database", "space_group": "P2_1/m", "cell": {"a": 4.504, "b": 4.432, "c": 13.043, "beta": 90.5}, "sites": [["Sn", "2e", 0.2493, 0.25, 0.3752], ["Te", "2e", 0.2484, 0.25, 0.1284], ["Te", "2e", 0.2513, 0.25, 0.8727], ["Te", "2e", 0.2524, 0.25, 0.6109]]}}, "notes_on_the_results": {"notes": ["The crystal's relaxation began in space group P2_1/m with 8 atoms in the primitive cell, and ended within 0.03 Å of the higher symmetry of space group P4/nmm.", "Through its 6 Te, Sn shares edges with 8 Sn, and corners with 4 Sn (Sn–Te–Sn 173°).", "Another structure of this formula, one from Alexandria in space group P4/mmm, lies 6 meV per atom above the crystal.", "No moments survive from a start with parallel spins."], "on_the_method": {"known_error": "On compounds with a large volume per atom in our tests, it missed measured formation enthalpies by 0.06 eV per atom and volumes by 1.7% on average. Its competing phases and elements may have used any of our builds. Put on one zero, their energies agreed within 0.13 meV per atom in nine of ten, but about one magnetic run in fifty ended in another state."}}, "run_times": {"relaxation_and_ground_state": ["The learned potential PET-MAD, first guess at the structure, which DFT may not use (8 atoms): 10 s on 4 vCPUs (Intel Xeon).", "r²SCAN+rVV10 single point, 2 runs (8 atoms): 11 s (120 k-points, light settings) and 14 s (40 k-points, spin-polarised) on 4 vCPUs (AMD EPYC).", "r²SCAN+rVV10 single point (8 atoms, 120 k-points, spin-polarised, light settings): 7 s on 16 vCPUs (AMD EPYC).", "r²SCAN+rVV10 relaxation, 2 runs (8 atoms): 25 s (336 k-points, 7 steps) and 29 s (144 k-points, 12 steps) on 16 vCPUs (AMD EPYC).", "r²SCAN+rVV10 single point with band energies (8 atoms, 196 k-points, bands at 261 k-points): 15 s on 16 vCPUs (AMD EPYC).", "r²SCAN+rVV10 single point with density of states (8 atoms, 105 k-points, 840-point k-mesh for the density of states): 11 s on 16 vCPUs (AMD EPYC).", "r²SCAN+rVV10+SOC single point with density of states (8 atoms, 105 k-points, 840-point k-mesh for the density of states): 38 s on 16 vCPUs (AMD EPYC).", "Together these used 36 vCPU-minutes."]}}